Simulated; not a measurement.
{"material": "amorphous Ge₄₆S₅₄", "nominal_atomic_percent": {"Ge": 46.0, "S": 54.0}, "how_its_cells_were_made": "A learned potential (a NEP) cooled 6 melts of about 100 atoms (starting temperature 1200 K) at 0.7 K/ps, under 0.3 GPa, and another, PET-MAD, annealed them. VASP, in r²SCAN+rVV10 without spin, then relaxed each glass's atoms and volume at 0 K. The melts were cooled under a load, which was chosen to bring six trial glasses near their measured densities. So fast a quench leaves more disorder than a real glass has, and the composition may really crystallise or unmix.", "cell": "Number 5 of 6. One cell's values scatter about the glass's.", "atoms_in_the_cell": {"Ge": 46, "S": 54}, "structure": {"method": "A learned potential's quench, last relaxed in r²SCAN+rVV10 by our DFT code.", "cubic_cell_side_angstrom": 13.51, "positions_angstrom": {"Ge": [[0.65, 10.98, 7.38], [9.44, 8.38, 2.43], [9.75, 13.27, 0.84], [12.22, 9.2, 10.55], [8.81, 3.69, 11.5], [5.4, 1.16, 12.75], [2.63, 7.61, 1.27], [13.23, 2.29, 4.09], [6.67, 6.32, 13.07], [9.65, 3.41, 3.48], [13.02, 0.34, 11.43], [13.24, 12.39, 1.96], [2.28, 6.03, 8.66], [3.36, 12.1, 13.3], [11.64, 5.64, 5.19], [5.96, 9.67, 2.9], [4.46, 9.18, 12.5], [9.48, 3.75, 6.91], [4.24, 8.85, 8.21], [5.94, 3.88, 1.64], [11.6, 11.55, 0.28], [2.12, 8.95, 6.74], [8.83, 11.83, 2.72], [5.62, 11.75, 7.39], [7.99, 10.02, 11.58], [13.11, 1.38, 1.64], [7.69, 1.26, 0.35], [3.39, 2.88, 4.02], [10.99, 6.42, 11.32], [10.02, 11.15, 8.7], [12.5, 11.11, 3.95], [10.29, 1.01, 9.86], [7.68, 11.17, 6.07], [3.69, 0.2, 6.17], [6.03, 7.69, 6.95], [2.71, 13.2, 11.14], [1.7, 11.04, 1.34], [5.88, 3.56, 10.4], [4.8, 5.01, 6.48], [11.96, 1.79, 6.33], [7.97, 8.71, 5.81], [1.72, 8.9, 4.23], [1.48, 12.89, 8.84], [9.69, 8.32, 12.47], [0.96, 6.76, 11.67], [9.47, 7.2, 8.43]], "S": [[7.92, 10.06, 1.47], [13.0, 8.95, 4.11], [7.2, 12.37, 4.22], [5.11, 3.39, 12.7], [2.08, 6.86, 3.28], [13.05, 11.66, 12.02], [8.82, 6.83, 0.5], [2.79, 10.62, 3.27], [11.92, 4.07, 7.01], [1.39, 1.31, 12.05], [1.0, 8.74, 10.62], [10.05, 8.29, 6.43], [8.65, 9.43, 9.23], [9.88, 12.32, 10.53], [13.4, 12.25, 5.69], [12.98, 0.39, 9.19], [10.73, 4.3, 10.61], [6.57, 5.64, 7.69], [10.24, 10.64, 4.03], [2.62, 6.16, 13.08], [3.56, 0.64, 4.02], [9.4, 12.35, 6.96], [12.15, 10.22, 8.39], [7.47, 5.38, 10.95], [1.09, 9.05, 0.58], [10.85, 1.02, 2.32], [5.31, 3.32, 5.18], [2.01, 1.01, 7.36], [3.59, 3.7, 2.01], [3.85, 7.24, 9.7], [11.22, 1.37, 12.11], [12.65, 6.34, 12.85], [4.91, 10.72, 9.31], [3.81, 11.46, 6.07], [9.78, 1.9, 5.37], [11.96, 4.11, 3.35], [3.22, 4.21, 7.8], [3.92, 0.5, 0.78], [6.44, 8.25, 11.6], [7.39, 7.86, 3.8], [1.08, 5.05, 10.24], [11.2, 9.34, 0.46], [8.77, 3.27, 0.15], [1.0, 7.04, 7.15], [9.25, 5.27, 5.11], [7.88, 2.0, 10.41], [4.75, 0.56, 10.67], [5.63, 0.48, 7.3], [4.51, 6.96, 5.42], [5.38, 11.2, 13.16], [1.5, 3.54, 4.93], [11.73, 7.13, 9.29], [4.84, 8.12, 1.22], [6.75, 1.71, 2.3]]}}, "density": {"method": "The volume that VASP's r²SCAN+rVV10 gave after the learned potential's quench.", "known_error": "It was about 4% under the measured density in 32 chalcogenide glasses and films.", "g_per_cm3": 3.42}, "thermal_conductivity": {"method": "Calculated by the harmonic theory of Allen and Feldman, in r²SCAN+rVV10 without spin, by our plane-wave PAW DFT code. That relaxed the cell's atoms again at its volume, to 0.003 eV/Å, and found its force constants by perturbation theory, at 300 eV and Γ. They were interpolated to 4×4×4 wavevectors. The long-ranged forces of the Born charges are left out in this cell, where the filled and empty levels at that k-point, which may be a defect's, lie within 0.5 eV, and the levels there are smeared by 0.05 eV. A mode's diffusivity sums its couplings to the others by the heat flux, and we gave that sum's delta function a Gaussian's standard deviation of 0.57 meV, which is four spacings of the lower half of the modes. The modes have Bose–Einstein statistics, and the structure is frozen at every temperature. Anharmonicity, the long free paths of sound waves, any electrons' heat and a film's interfaces are left out.", "known_error": "It usually reads low, and it failed its check on changes. For about 35 chalcogenide glasses and films at room temperature, it gave a median of about 0.75 of the measured value, and 0.6 to 1.15 for eight in ten. Most bulk selenides read about 0.7, as did Ge₂Sb₂Te₅, the best-measured film, while one laboratory's films and two Te-rich glasses mostly read high. It followed the changes among bulk Ge–Ga–Se glasses, but among like tellurides it did worse than assuming none. Other temperatures are unchecked, and many such glasses soften or crystallise below 600 K.", "at_300_k_w_per_m_k": 0.232, "along_x_y_and_z_at_300_k_w_per_m_k": [0.257, 0.19, 0.249], "by_temperature_w_per_m_k": {"100 K": 0.19, "150 K": 0.212, "200 K": 0.223, "250 K": 0.229, "300 K": 0.232, "400 K": 0.236, "500 K": 0.238, "600 K": 0.239}}, "run_times": ["r²SCAN+rVV10 relaxation, perturbation theory and Allen–Feldman sums in our DFT code (100 atoms): 466 s on 16 vCPUs (AMD EPYC)."]}